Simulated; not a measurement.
{"material": "amorphous SiO₂/largely crystalline HfO₂ with an oxide layer of 50% Ba and 50% Y", "family": "dipole layers between amorphous silica and largely crystalline hafnia", "design": {"dopant": "Y", "codopant": "Ba", "share": 50}, "added_cations_1e14_per_cm2": {"Ba": 3.63, "Y": 3.63}, "method": "Learned potentials made this structure. NEP89 quenched the two films, and PET-MAD relaxed them, and then, with every mass set to 25 u, melted the middle of the stack at 5000 K, held it at 3200 K for 4.5 ps, cooled it to 1400 K in 9 ps and then to 100 K, and relaxed it. r²SCAN at 500 eV (PAW, Γ point, dipole correction) then relaxed it for up to 12 steps, towards 0.12 eV/Å. Atoms tagged 0 stayed where the potentials put them, and those tagged 2 moved as one body. The undoped stacks' and crystalline oxides' values were calculated beforehand in the DFT code, with the same PAW files. A threshold shift is the vacuum step of a blank, which is the same stack with a layer of HfO₂, less this stack's.", "check_against_measurements": "This method missed its check: for six elements, differences between mean shifts were 0.32 V off, where 0.25 was allowed and predicting no change gives 0.44. That supports a large change's direction, and not its size. The other quantities are unchecked. No measured shift was compared for Ba. Measured with Y alone, in other stacks: −0.14 V for 0.1 nm of its oxide, and −0.22 V for 0.7 nm (Zheng et al., IEEE Transactions on Electron Devices, 2022).", "limits": "There is no silicon channel, gate metal or fixed charge, and the layer was put at the interface by hand. The potentials have no explicit long-range electrostatics. PET-MAD's energies favour large dipoles more than r²SCAN's do, so it probably exaggerates differences between layers. The slab's free faces can set its gap. The melt's height is fixed by an assumed volume for each oxide, which the added thickness mostly repeats.", "note": "This is one small glass. Its step scatters from glass to glass by 0.6 to 1.2 V, depending on the layer, so only the mean of many is a prediction. A state's shares are as the DFT code divides it among the atoms, and another division would give other shares.", "zero_of_the_shifts": "The blank only adds HfO₂ to HfO₂, which should shift nothing, yet its vacuum step lies 0.26 ± 0.05 V from that of the stack with no layer, for an unknown cause. So the zero of these shifts is unsure by about that much, and those from the blank were mostly more negative than the measured ones.", "threshold_shift_of_all_cells_V": {"mean": -1.091, "standard_error": 0.063, "cells": 128, "mean_from_the_stack_with_no_layer": -0.827}, "r2SCAN": {"vacuum_step_hafnia_less_silica_eV": 0.052, "slab_gap_eV": 4.203, "highest_filled_state_shares": {"O": 0.95, "Si": 0.0, "Hf": 0.05, "Ba": 0.0, "Y": 0.0}, "lowest_empty_state_shares": {"O": 0.68, "Si": 0.16, "Hf": 0.04, "Ba": 0.1, "Y": 0.01}, "threshold_shift_V": -1.002, "largest_force_left_eV_per_angstrom": 0.11, "dopants": {"Ba": {"effective_coordination_number": 5.55, "oxygen_bond_angstrom": 2.688, "share_of_its_oxygens_on_Si": 0.72, "share_of_its_oxygens_on_Hf": 0.5}, "Y": {"effective_coordination_number": 5.66, "oxygen_bond_angstrom": 2.285, "share_of_its_oxygens_on_Si": 0.22, "share_of_its_oxygens_on_Hf": 0.78}}, "Si_O_Si_bridges": 42, "oxygens_on_one_Si": 12, "O_O_bonds": 0}, "structure_from_the_learned_potentials": {"cell_angstrom": [10.5, 10.5, 29.0], "elements": "O O O O Si O O Si O O O Si O O Si O O Si O O O O O O O O O O Si O Si O Si O O Si O Si O O O O Si O Si O O Si O O Si Si Si O O Si O O O O O Si Si O Si Si O Si Si Si O O O O O O O O O O Hf Hf Hf Hf Hf O Hf O O Hf Hf O O O O O O O O Hf O O O Hf Hf O Hf O O Hf Hf O Hf O O Hf O O O O O O Hf O O Hf Hf Hf O O Hf Hf Hf O Hf O O O O O O O O O Ba O Ba O O O Ba O Y O O Y O Ba Y O O Y", "tags": "010000101011000010001100101101100111011101101010101010001111111000110110212121212221211122121222221122121221111222212111122112112111222211111221111111111111111111", "positions_angstrom": [[1.927, 1.31, 7.426], [8.763, 0.676, 11.85], [3.949, 4.829, 5.655], [0.362, 1.265, 5.305], [1.901, 1.433, 5.793], [4.692, 8.739, 5.171], [6.475, 7.342, 11.213], [2.369, 4.428, 5.785], [0.793, 2.318, 9.755], [0.579, 6.617, 7.229], [10.352, 4.346, 11.941], [2.429, 7.984, 15.025], [9.398, 4.539, 7.006], [5.057, 4.369, 7.856], [8.849, 8.543, 5.851], [2.846, 0.21, 5.279], [2.35, 8.607, 10.783], [0.757, 1.27, 8.543], [10.086, 7.746, 5.129], [2.122, 8.178, 5.65], [8.345, 8.735, 12.791], [7.813, 5.398, 12.115], [7.41, 8.107, 5.218], [7.438, 3.297, 8.231], [6.236, 0.719, 14.248], [5.612, 6.641, 6.464], [4.831, 8.001, 9.38], [1.318, 6.359, 11.488], [5.364, 5.053, 6.425], [2.267, 3.948, 10.951], [6.177, 1.952, 13.19], [6.166, 9.104, 7.289], [8.04, 3.655, 6.754], [5.198, 3.251, 13.479], [0.261, 5.002, 9.366], [9.046, 8.016, 9.05], [9.86, 1.13, 7.738], [0.909, 9.087, 10.248], [5.411, 2.577, 9.67], [3.273, 1.476, 10.623], [2.357, 2.89, 5.232], [8.458, 9.206, 10.017], [7.339, 6.09, 10.749], [6.804, 4.389, 5.944], [1.938, 2.326, 11.005], [1.598, 4.3, 7.24], [5.736, 1.254, 11.754], [5.981, 8.136, 5.981], [0.051, 9.268, 11.611], [1.528, 5.65, 5.03], [4.86, 1.241, 10.391], [9.491, 1.085, 6.151], [6.051, 3.812, 8.951], [8.904, 10.156, 5.699], [3.611, 9.394, 7.477], [0.962, 7.053, 5.712], [2.322, 7.782, 13.398], [0.136, 7.971, 9.366], [8.397, 6.612, 9.608], [1.032, 10.384, 9.331], [6.474, 4.925, 10.012], [8.939, 9.631, 11.578], [4.983, 7.9, 11.004], [8.875, 8.168, 7.425], [4.966, 9.235, 8.368], [0.256, 5.11, 7.744], [3.664, 7.188, 15.768], [0.914, 4.892, 10.893], [3.306, 9.262, 5.877], [2.519, 7.384, 11.848], [5.149, 0.049, 9.332], [8.444, 2.309, 5.931], [2.573, 6.549, 23.908], [9.613, 3.214, 16.527], [2.569, 1.299, 23.911], [10.147, 2.235, 19.066], [6.071, 8.989, 23.966], [2.164, 1.908, 18.544], [4.318, 1.339, 21.956], [4.319, 5.61, 17.951], [9.572, 5.178, 22.436], [4.321, 2.592, 23.54], [0.822, 7.841, 23.538], [7.857, 4.091, 16.789], [7.82, 7.842, 23.538], [2.637, 0.041, 20.384], [2.38, 6.133, 17.146], [9.433, 0.055, 20.309], [7.82, 1.342, 21.956], [0.821, 2.591, 23.539], [0.833, 3.155, 17.521], [2.572, 8.989, 23.97], [2.472, 9.54, 15.405], [0.823, 4.063, 22.15], [0.817, 1.34, 21.954], [2.572, 3.74, 23.968], [9.57, 6.546, 23.908], [7.818, 6.591, 21.953], [7.868, 3.689, 18.95], [4.355, 0.956, 19.732], [6.069, 6.548, 23.908], [9.571, 3.737, 23.962], [6.556, 2.6, 16.762], [2.574, 10.428, 22.441], [0.855, 0.642, 19.635], [6.071, 1.299, 23.911], [6.071, 5.178, 22.437], [2.606, 4.139, 16.621], [9.227, 7.44, 19.493], [7.9, 5.744, 19.611], [4.655, 3.481, 17.161], [7.821, 9.314, 22.15], [6.071, 10.428, 22.441], [9.572, 8.986, 23.962], [6.072, 3.74, 23.965], [8.246, 1.807, 19.614], [4.319, 6.589, 21.951], [6.226, 6.76, 14.175], [5.945, 7.713, 19.164], [9.678, 5.108, 20.368], [4.866, 2.683, 18.954], [4.321, 4.062, 22.151], [4.321, 7.84, 23.538], [5.778, 4.742, 15.849], [2.556, 5.496, 20.382], [7.822, 2.592, 23.539], [2.472, 0.414, 16.901], [6.639, 4.832, 13.88], [4.321, 9.312, 22.152], [1.038, 10.084, 18.034], [0.709, 6.403, 19.795], [4.416, 6.484, 19.787], [9.573, 10.427, 22.439], [0.825, 9.314, 22.152], [2.572, 5.177, 22.438], [7.821, 4.064, 22.149], [6.087, 0.117, 20.347], [1.27, 1.794, 15.984], [4.042, 1.828, 16.175], [7.656, 0.494, 18.291], [5.991, 5.331, 20.33], [9.572, 1.295, 23.911], [0.82, 6.588, 21.954], [8.295, 4.867, 14.916], [9.828, 6.516, 13.571], [7.565, 2.808, 13.176], [8.628, 2.874, 10.777], [7.594, 5.938, 17.629], [2.284, 7.333, 18.73], [1.216, 7.058, 15.647], [9.783, 1.709, 14.118], [4.247, 10.462, 17.984], [5.975, 0.497, 16.577], [1.346, 1.873, 12.4], [3.943, 6.72, 11.505], [5.823, 6.945, 16.496], [0.754, 5.204, 18.112], [2.794, 3.088, 14.18], [7.7, 9.102, 19.568], [6.337, 8.966, 15.887], [4.868, 9.116, 12.016], [6.339, 8.918, 13.651]]}, "structure_after_r2SCAN": {"cell_angstrom": [10.5, 10.5, 29.0], "elements": "O O O O Si O O Si O O O Si O O Si O O Si O O O O O O O O O O Si O Si O Si O O Si O Si O O O O Si O Si O O Si O O Si Si Si O O Si O O O O O Si Si O Si Si O Si Si Si O O O O O O O O O O Hf Hf Hf Hf Hf O Hf O O Hf Hf O O O O O O O O Hf O O O Hf Hf O Hf O O Hf Hf O Hf O O Hf O O O O O O Hf O O Hf Hf Hf O O Hf Hf Hf O Hf O O O O O O O O O Ba O Ba O O O Ba O Y O O Y O Ba Y O O Y", "tags": "010000101011000010001100101101100111011101101010101010001111111000110110212121212221211122121222221122121221111222212111122112112111222211111221111111111111111111", "positions_angstrom": [[1.927, 1.31, 7.426], [8.718, 0.648, 11.776], [3.949, 4.829, 5.655], [0.362, 1.265, 5.305], [1.901, 1.433, 5.793], [4.692, 8.739, 5.171], [6.501, 7.333, 11.153], [2.369, 4.428, 5.785], [0.773, 2.332, 9.728], [0.579, 6.617, 7.229], [10.373, 4.333, 11.942], [2.453, 7.952, 14.891], [9.398, 4.539, 7.006], [5.057, 4.369, 7.856], [8.849, 8.543, 5.851], [2.846, 0.21, 5.279], [2.358, 8.583, 10.709], [0.757, 1.27, 8.543], [10.086, 7.746, 5.129], [2.122, 8.178, 5.65], [8.365, 8.713, 12.758], [7.851, 5.367, 12.034], [7.41, 8.107, 5.218], [7.438, 3.297, 8.231], [6.269, 0.654, 14.154], [5.612, 6.641, 6.464], [4.848, 7.963, 9.324], [1.322, 6.336, 11.402], [5.364, 5.053, 6.425], [2.263, 3.908, 10.938], [6.166, 1.907, 13.128], [6.166, 9.104, 7.289], [8.04, 3.655, 6.754], [5.178, 3.195, 13.404], [0.246, 4.973, 9.355], [9.046, 7.993, 9.036], [9.86, 1.13, 7.738], [0.912, 9.079, 10.222], [5.398, 2.555, 9.643], [3.241, 1.455, 10.562], [2.357, 2.89, 5.232], [8.438, 9.163, 9.997], [7.35, 6.069, 10.696], [6.804, 4.389, 5.944], [1.908, 2.289, 10.973], [1.598, 4.3, 7.24], [5.69, 1.199, 11.716], [5.981, 8.136, 5.981], [0.052, 9.271, 11.577], [1.528, 5.65, 5.03], [4.83, 1.226, 10.362], [9.491, 1.085, 6.151], [6.043, 3.796, 8.948], [8.904, 10.156, 5.699], [3.611, 9.394, 7.477], [0.962, 7.053, 5.712], [2.374, 7.691, 13.285], [0.132, 7.965, 9.347], [8.397, 6.572, 9.542], [1.028, 10.383, 9.317], [6.438, 4.92, 10.0], [8.935, 9.608, 11.538], [4.993, 7.842, 10.943], [8.875, 8.168, 7.425], [4.966, 9.235, 8.368], [0.256, 5.11, 7.744], [3.682, 7.183, 15.647], [0.915, 4.861, 10.875], [3.306, 9.262, 5.877], [2.542, 7.338, 11.738], [5.145, 0.038, 9.315], [8.444, 2.309, 5.931], [2.539, 6.395, 23.636], [9.613, 3.136, 16.337], [2.535, 1.145, 23.638], [10.127, 2.145, 18.857], [6.037, 8.835, 23.694], [2.156, 1.817, 18.352], [4.284, 1.185, 21.684], [4.3, 5.509, 17.737], [9.538, 5.024, 22.164], [4.287, 2.438, 23.268], [0.788, 7.687, 23.266], [7.859, 4.008, 16.618], [7.786, 7.688, 23.266], [2.596, -0.112, 20.116], [2.376, 6.055, 16.966], [9.397, -0.073, 20.038], [7.786, 1.188, 21.683], [0.787, 2.437, 23.267], [0.825, 3.09, 17.34], [2.538, 8.835, 23.698], [2.474, 9.526, 15.168], [0.789, 3.909, 21.878], [0.783, 1.186, 21.682], [2.537, 3.586, 23.696], [9.536, 6.392, 23.636], [7.784, 6.437, 21.681], [7.845, 3.586, 18.733], [4.311, 0.836, 19.498], [6.035, 6.394, 23.636], [9.537, 3.583, 23.689], [6.56, 2.526, 16.501], [2.539, 10.274, 22.169], [0.822, 0.53, 19.383], [6.037, 1.145, 23.638], [6.037, 5.024, 22.165], [2.597, 4.068, 16.438], [9.21, 7.344, 19.279], [7.879, 5.637, 19.408], [4.653, 3.407, 16.948], [7.787, 9.16, 21.878], [6.037, 10.274, 22.168], [9.538, 8.832, 23.689], [6.038, 3.586, 23.693], [8.229, 1.703, 19.405], [4.285, 6.435, 21.679], [6.22, 6.711, 14.036], [5.909, 7.603, 18.883], [9.665, 4.984, 20.103], [4.893, 2.532, 18.697], [4.287, 3.908, 21.879], [4.287, 7.686, 23.266], [5.792, 4.701, 15.705], [2.528, 5.348, 20.108], [7.787, 2.438, 23.267], [2.466, 0.377, 16.675], [6.634, 4.786, 13.772], [4.287, 9.158, 21.879], [0.982, 10.032, 17.741], [0.662, 6.321, 19.554], [4.378, 6.374, 19.564], [9.539, 10.273, 22.166], [0.791, 9.16, 21.88], [2.537, 5.023, 22.166], [7.786, 3.91, 21.877], [6.048, -0.029, 20.069], [1.263, 1.767, 15.791], [4.024, 1.764, 15.961], [7.656, 0.431, 18.04], [5.952, 5.211, 20.067], [9.537, 1.141, 23.639], [0.786, 6.434, 21.682], [8.297, 4.837, 14.776], [9.815, 6.524, 13.551], [7.55, 2.762, 13.095], [8.66, 2.876, 10.771], [7.626, 5.869, 17.433], [2.265, 7.254, 18.54], [1.227, 7.048, 15.508], [9.705, 1.466, 14.148], [4.197, 10.348, 17.748], [5.957, 0.428, 16.428], [1.282, 1.806, 12.335], [3.95, 6.643, 11.374], [5.832, 6.892, 16.395], [0.719, 5.144, 17.861], [2.73, 3.123, 14.007], [7.67, 9.0, 19.264], [6.425, 8.895, 15.784], [4.831, 9.046, 11.953], [6.339, 8.856, 13.566]]}, "run_times": ["melt and quench of 2 cells with the learned potential PET-MAD, 64 runs (162 atoms): 2,029 to 4,530 s each on 4 vCPUs (AMD EPYC, Intel Xeon).", "r²SCAN relaxation, 128 runs (162 atoms): 105 to 1,453 s each on 16 vCPUs (AMD EPYC, Intel Xeon).", "HSE06 single point, 4 runs (162 atoms): 361 to 460 s each on 16 vCPUs (AMD EPYC)."]}